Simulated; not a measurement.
{"formula": "Cd4OS3", "space_group": "Pmn2_1", "property": "point defect", "of": {"defect": "N on O's site"}, "method": {"name": "HSE06 supercell at one k-point, with the atoms held where r²SCAN left them after a search in PBEsol, and corrected for its size", "program": "VASP 6.6.1, with our DFT code for the band gap and the permittivities, and pydefect 0.10.1 for the correction"}, "notes": ["Charges from +1 to −1 were calculated, in a supercell of 48 atoms whose images lie 9.5 Å apart. There, at one mean-value k-point, away from Γ, VASP relaxed nine defect structures with PBEsol, and then, with r²SCAN, the best at each charge that the defect held. A relaxation stops, often at its first step in the second functional, once it is predicted to gain under 4 meV more in the first or 8 meV in the second, and that gain is counted. One that runs out of steps may have up to 50 meV left. The size correction (after Kumagai and Oba) uses a static permittivity of 9.5 to 10.3 by axis.", "Only the nearest neighbours are listed, so longer bonds may be left out.", "The remaining notes are on the crystal's structure and ground state.", "The gap of an oxide of Zn, Cd, In or tetravalent Sn in r²SCAN is often half the real one."], "structure": {"cell": {"a": 8.03, "b": 6.96, "c": 6.507}, "sites": [["Cd", "2a", 0, 0.1262, 0], ["Cd", "2a", 0, 0.8214, 0.4485], ["Cd", "4b", 0.2285, 0.6793, 0.0023], ["O", "2a", 0, 0.8263, 0.1096], ["S", "2a", 0, 0.1543, 0.6091], ["S", "4b", 0.2465, 0.3294, 0.1117]], "relaxed_in": "r²SCAN", "starting_structure": "a calculated one from the Alexandria database"}, "values": {"host_band_gap_eV": 1.77, "stable_charges": [0, -1], "transition_levels": [{"charges": "0/-1", "above_valence_band_eV": 0.89, "below_conduction_band_eV": 0.87}]}, "ground_state": {"method": "r²SCAN", "program": "our DFT code", "energy_above_hull_meV_per_atom": 37, "magnetic_order": "none"}, "notes_on_the_results": {"notes": ["VASP then ran HSE06 on four of the defect's structures and on the perfect cell, with the atoms held. Those are the states that were stable in r²SCAN or might become so, and the hybrid hasn't tested any other charge. The valence-band top is the perfect cell's highest level, moved by r²SCAN's step from its k-point to the true top, and the gap of 1.8 eV is HSE06's by our DFT code.", "As the Fermi level rises through the gap, the defect's charge goes from 0 to −1. (0/−1) lies 0.89 eV above the valence-band top and 0.87 eV below the conduction-band bottom. No positive state was found to be stable in the gap (though +1 misses by under 0.01 eV).", "Counting from the valence-band top, the study from r²SCAN's energies, in the same gap, has (0/−1) at 0.98 eV.", "At a charge of −1, it has 4 Cd at 2.14 Å, where O had 4 Cd at 2.21 Å. At a charge of 0, with one unpaired electron and 63% of the atoms' spin on one N, it has 4 Cd at 2.17 to 2.22 Å, where O had 4 Cd at 2.21 Å."], "on_the_method": {"known_error": "Only two deep acceptors' levels were checked, which were 0.06 and 0.13 eV deeper than measured."}}, "run_times": {"this_property": ["Our DFT code, r²SCAN single point (16 atoms, 36 k-points): 18 s on 4 vCPUs (AMD EPYC).", "Our DFT code, HSE06 single point (16 atoms, 54 k-points): 3.5 min on 16 vCPUs (AMD EPYC).", "Our DFT code, r²SCAN single point with band energies (16 atoms, 54 k-points, bands at 4 k-points): 21 s on 4 vCPUs (AMD EPYC).", "Our DFT code, r²SCAN DFPT Γ-point phonons, permittivity and Born charges with their ground state (16 atoms, 72 k-points, 336-point k-mesh for the density and further k-points of its own for the field's response): 6.7 min on 16 vCPUs (AMD EPYC).", "pydefect, finite-size charge corrections, 17 runs: 1 to 4 s each on 4 vCPUs, summing to 43 s.", "Its runs, timed or not, include those on the perfect crystal, and the semilocal search for the defect's structures."]}}